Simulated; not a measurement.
{"step": "BCl2* → BCl* + Cl*", "face": "Ru(0001)", "about": "Part of a network of reactions for the thermal atomic layer deposition of Ru on itself. The slab was cut from the crystal at rev-vdW-DF2's lattice (a = 2.711, c = 4.276 Å), and is 6.4 Å thick, with its lowest 50% of atoms held. In rev-vdW-DF2's tests of this slab with Cl, CO and an adatom, a finer k-mesh than the energies' moved an energy of adsorption by up to 0.01 eV (0.5%), a wider cell (where the site was the same) by 0.01 eV (0.6%), and more held layers by 0.07 eV (3.3%), where the percentages are of those energies' mean size.", "method": "Plane-wave PAW DFT in our DFT code. rev-vdW-DF2 made the structures and vibrations, from starts that learned potentials proposed, and r²SCAN+rVV10, optB88-vdW and RPBE are single points on those structures. optB88-vdW is close kin to rev-vdW-DF2, so their agreement shows little, and RPBE has no dispersion, so it binds large fragments too weakly. A star marks what is adsorbed. Each fragment is alone in its cell on a clean face, where a film that grows is crowded and rough. Energies are electronic, with no zero-point energy unless they say so. The slab is Ru64, with its lowest 32 atoms held, in a cell of 1.02 nm² by 22.5 Å, with a dipole correction. Its k-mesh is 2×2 shifted for structures and 3×3 shifted for energies, which are extrapolated from a Gaussian smearing of 0.2 eV. Each energy had a search for lower electronic states. rev-vdW-DF2's also tested for a magnet, and the other methods have spin only where it found one. Wavenumbers are with the slab held still, so by the reduced mass the stretch of a bond to one of its atoms is too low, by up to about half where that atom is much the lighter. Reactants and products are each at their lowest found, and apart, from runs that aren't among those timed here. Atoms count as bonded within 1.22 times the sum of their covalent radii plus 0.1 Å, and hollows of different stacking aren't told apart.", "search": "The learned potential PET-MAD began 18 scans and 40 guesses with the bonds half made, and refined the lowest, which it also tried at 24 other places. Another learned potential climbed from 32 copies of the lowest tops. DFT tried 3 of the lowest paths, and a lower one may exist. Moves between sites and conformers are taken to be faster than the step. One calculator jumped between all these structures, which is the likely cause of any warning on its trajectory's energy.", "known_errors": ["Against 15 barriers of small molecules on Ru, Rh, Ir and NiAl, derived from measurements (three are those of functionals that match molecular beams, one of them RPBE), the mean absolute error was 0.41 eV (46% of the mean size) in rev-vdW-DF2, 0.50 (55%) in r²SCAN+rVV10, 0.35 (39%) in optB88-vdW and 0.16 (18%) in RPBE. On average rev-vdW-DF2 put the 7 from the gas 0.56 eV (77%) too low, the 5 splittings on the surface 0.29 eV (31%) too low and the 3 recombinations 0.28 eV (22%) too high. In rev-vdW-DF2, 29 differences between them of over 0.2 eV (0.87 on average) were 58% off, and 86% had the right sign. So rev-vdW-DF2 missed our pass mark (0.2 eV and 25%, with differences under 50% off and 85% right in sign). RPBE met it. Trends between faces are barely tested. No measured case had a halogen, a precursor or a large ligand, or was on Mo or a silicide.", "A random 162 steps were searched again on PET-MAD alone, about three times as hard and from another seed. In rev-vdW-DF2 its top was over 0.1 eV lower (about 14% of a typical barrier) in 24, and that much higher in 11. Only 10 of the lower ones were converged saddles that lead to the products, and those were at most 0.5 eV lower.", "As a test of the program alone, VASP made r²SCAN+rVV10 single points on the same structures for 1099 steps of smaller fragments without spin. Its barriers differed from our DFT code's by a mean 0.004 eV (0.6% of their mean size), and by at most 0.03."], "outcome": "The top is a saddle that was converged on DFT's forces, with a negative curvature along its mode. DFT relaxations from its two sides gave the structures before and after it. Those could stop at 0.05 eV/Å, so either may be a shelf and no true minimum.", "top_above_the_reactants_eV": {"rev-vdW-DF2": 0.03, "r²SCAN+rVV10": 0.03, "optB88-vdW": 0.04, "RPBE": 0.08, "range": "0.05 eV, of values near zero (0.01 eV without RPBE)"}, "reaction_energy_eV": {"rev-vdW-DF2": -1.06, "r²SCAN+rVV10": -1.08, "optB88-vdW": -1.07, "RPBE": -1.12, "range": "0.06 eV, 6% of their mean size (0.02 eV without RPBE)", "signs": "agree"}, "rates": {"about": "By transition-state theory, at kT/h over the highest in free energy of the top and the two sides, with no tunnelling, diffusion or count of equivalent paths. Where two fragments meet, a constant is per site, and is to be multiplied by both coverages. The adsorbate's atoms vibrate harmonically on a rigid slab, with imaginary modes and those under 50 cm⁻¹ raised to that, which understates the entropy of what is loosely bound.", "°C": [200, 300, 400], "forward": {"rev-vdW-DF2_zero_point_change_to_the_top_eV": -0.01, "rev-vdW-DF2_prefactor_over_the_top_at_300_°C_per_s": "2.5e+12", "log10_rate_constant_per_s": {"rev-vdW-DF2": [12.1, 12.2, 12.2], "r²SCAN+rVV10": [12.2, 12.2, 12.3], "optB88-vdW": [12.0, 12.1, 12.2], "RPBE": [11.7, 11.8, 11.9], "range": [0.5, 0.4, 0.4], "range_without_RPBE": [0.2, 0.1, 0.1]}}, "backward": {"rev-vdW-DF2_zero_point_change_to_the_top_eV": -0.01, "rev-vdW-DF2_prefactor_over_the_top_at_300_°C_per_s": "2.1e+12", "log10_rate_constant_per_s": {"rev-vdW-DF2": [0.8, 2.8, 4.2], "r²SCAN+rVV10": [0.5, 2.6, 4.0], "optB88-vdW": [0.6, 2.7, 4.1], "RPBE": [-0.3, 1.9, 3.5], "range": [1.1, 0.9, 0.7], "range_without_RPBE": [0.3, 0.2, 0.2]}}}, "in_rev-vdW-DF2": {"apart": {"BCl2*": "Cl to 1 Ru (×2); B to 3 Ru", "BCl*": "B to 3 Ru", "Cl*": "Cl to 3 Ru"}, "along_the_path": {"before": {"eV_against_the_top_on_the_structures_mesh": -0.04, "parting_Cl1–B2_Å": 1.89, "bonded": "Cl to 1 Ru (×2); B to 3 Ru"}, "top": {"eV_against_the_top_on_the_structures_mesh": 0.0, "parting_Cl1–B2_Å": 2.02, "bonded": "Cl to 2 Ru; B to 3 Ru; Cl to 1 Ru"}, "after": {"eV_against_the_top_on_the_structures_mesh": -0.88, "parting_Cl1–B2_Å": 3.12, "bonded": "Cl to 3 Ru; B to 3 Ru"}}, "at_the_top": {"bonds_to_the_slab_Å": {"Cl1–Ru(s)": [2.48, 2.79], "B2–Ru(s)": [2.06, 2.19, 2.28], "Cl3–Ru(s)": [2.57]}, "own_bonds_Å": {"Cl1–B2": 2.02, "B2–Cl3": 1.84}, "bader_charge_e": -0.36, "bader_charges_e": {"Cl1": -0.48, "B2": 0.72, "Cl3": -0.6}, "work_function_eV": {"clean": 5.3, "with_it": 5.1}, "d_band_centre_of_the_bonded_atoms_when_clean_eV": -1.46, "largest_move_of_a_slab_atom_Å": 0.11, "wavenumbers_cm-1": "56i 83 86 147 170 243 319 418 701", "structure_Å": "Cl1 0.00 0.00 2.30; B2 -0.88 -1.62 1.47; Cl3 -2.13 -2.32 2.61; Ru(s) -1.10 0.05 0.07; Ru(s) 1.63 -0.01 0.03; Ru(s) -2.50 -2.40 0.06; Ru(s) 0.34 -2.45 0.03"}}, "run_times": ["a search for a fragment's poses with the learned potential PET-MAD (67 atoms): 228 s on 16 vCPUs (Intel Xeon).", "a search for a step's saddles with the learned potential PET-MAD (67 atoms): 624 s on 16 vCPUs (Intel Xeon).", "rev-vdW-DF2 search for a saddle and its ends in our DFT code, with the learned potential PET-MAD choosing the steps (67 atoms): 567 s on 16 vCPUs (AMD EPYC).", "rev-vdW-DF2 relaxation of a slab in our DFT code (64 atoms): 29 s on 16 vCPUs (AMD EPYC).", "rev-vdW-DF2 single point on a slab in our DFT code, with a search for lower electronic states, 3 runs (64 to 67 atoms): 16 to 310 s each on 16 vCPUs (AMD EPYC).", "r²SCAN+rVV10 single point on a slab in our DFT code, with a search for lower electronic states, 2 runs (64 to 67 atoms): 130 to 203 s each on 16 vCPUs (AMD EPYC, Intel Xeon).", "optB88-vdW single point on a slab in our DFT code, with a search for lower electronic states, 2 runs (64 to 67 atoms): 32 to 43 s each on 16 vCPUs (AMD EPYC).", "RPBE single point on a slab in our DFT code, with a search for lower electronic states, 2 runs (64 to 67 atoms): 24 to 36 s each on 16 vCPUs (AMD EPYC).", "searches for saddles and their ends with a learned potential, and not DFT (67 atoms): 18 s on one shared H100.", "rev-vdW-DF2 force constants of an adsorbate by finite differences in our DFT code (67 atoms): 233 s on 16 vCPUs (AMD EPYC)."]}